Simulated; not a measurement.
{"material": "YGa₀.₇₅Lu₀.₂₅O₃/La₀.₅Y₀.₅ScO₃ on SrTiO₃(001)", "family": "junctions of perovskite oxides", "design": {"substrate": "SrTiO3", "face": "001", "first": "YGa0.75Lu0.25O3", "second": "La0.5Y0.5ScO3"}, "junction": "YGa₀.₇₅Lu₀.₂₅O₃/La₀.₅Y₀.₅ScO₃ on SrTiO₃(001)", "structure": "perovskite", "substrate": "SrTiO₃", "face": "(001)", "method": {"program": "dft", "version": "0.2.0 for most permittivities and relaxations of superlattices for the spin–orbit shift of a valence edge with Lu 4f", "settings": "PAW at 520 eV. Each layer is relaxed in r²SCAN as a strained bulk crystal. Its band edges are those of a dielectric-dependent hybrid, which is PBE0 with its share of exact exchange set once to the inverse of the layer's electronic permittivity in r²SCAN. r²SCAN adds the shifts from a finer k-mesh and from spin–orbit coupling. The potentials at the atoms of an r²SCAN superlattice line up the two layers, whose middles are held while the interfaces relax, and the barriers are the mean of its two interfaces'. Its mesh is 2×2×2 wherever r²SCAN's shifts on that are within 0.02 eV of those on the hybrids' usual mesh."}, "check_against_measurements": {"summary": "The barrier for holes was compared with five measured junctions (Schafranek et al., 2011; Treske et al., 2015; Baniecki et al., 2017; Kim et al., 2019; Hoffmann et al., 2026), which are too few for a verdict. Two of the five are photoemission values that their authors think 0.3 and 0.4 eV too small, and two more junctions were left out since laboratories disagree. Its mean error was 0.58 eV in a value, more than the measured values' mean size of 0.34 eV, and 0.43 eV in a change between two junctions, which beats predicting no change (0.73 eV) only through one of the five. Two barriers calculated as 1.1 eV were measured as 0.16 and 0.30 eV, and one calculated as −0.54 eV as 0.15 eV. HSE06, which hadn't been chosen beforehand, did better on the same five, with 0.37 eV in a value and 0.16 eV in a change. The barrier for electrons did worse than predicting no change, with a mean error of 1.2 eV on six junctions, whose values were derived from valence offsets and gaps, or from tunnelling fits that their authors call underestimates (Kim et al., 2017 and 2019; Cho et al., 2021). Alloys and the gaps are unchecked.", "properties": {"barrier for holes": {"bar": "missed, with too few cases, an error in a change of 0.43 eV, against a bar of 0.35 and 0.73 for predicting no change, and an error in a value of 0.58 eV, against a bar of 0.17", "least_change_taken_as_resolved": "0.75 eV"}}, "failed": {"barrier for electrons": "an error in a change of 0.83 eV, against a bar of 0.13 and 0.27 for predicting no change"}}, "warnings": "An alloy is one small ordered cell, the interfaces are undoped, and the atoms don't vibrate. Whether a layer could be grown, or would relax its strain, separate or take another structure, is untested. Each bulk layer keeps a centre of inversion, so a ferroelectric is calculated unpolarised. The superlattice's free planes can polarise. In five junctions with a titanate, barring their moves in the plane changed the r²SCAN line-up by up to 0.05 eV. Relaxed in the DFT code's r²SCAN, eleven alloys' lattice constants lay from 0.1% below to 0.8% above the interpolated ones, so an alloy's strains can be out by that much. Two B cations in equal amounts are in rock-salt order, whose gap may be far from a random alloy's. The layers share an AO plane at one interface and a BO₂ plane at the other, and the barriers are the mean of the two. Those planes leave no charge even where the cations' valences differ, so any electron gas is left out.", "definitions": "The barrier for electrons is the second layer's conduction edge less the first's, and that for holes is the first's valence edge less the second's. Of the four methods, the last is the result. The substrate only sets the lattice in the plane. Strain is positive under tension, against a lattice that in an alloy is interpolated linearly between calculated ones.", "barriers_from_the_first_layer_into_the_second_eV": {"r²SCAN": {"electrons": -0.046, "holes": 0.172}, "HSE06": {"electrons": 0.305, "holes": -0.072}, "dielectric-dependent hybrid": {"electrons": 0.256, "holes": -0.159}, "that hybrid with spin–orbit coupling": {"electrons": 0.26, "holes": -0.152}}, "calculated_alignment": "staggered (type II)", "layers": [{"material": "YGa₀.₇₅Lu₀.₂₅O₃", "is_an_ordered_model_of_an_alloy": true, "strains_along_the_cell_vectors_in_the_plane_percent": [1.01, 1.01], "principal_strains_in_the_plane_percent": [1.01, 1.01], "strain_along_the_growth_percent": -0.49, "mean_bonds_A": {"Ga–O": 2.013, "Lu–O": 2.163}, "warning": "The check against measurements took every spin–orbit shift from r²SCAN, so it doesn't test this layer's valence edge's, which is the hybrid's own.", "spin_orbit_shift_of_the_valence_edge": {"method": "the dielectric-dependent hybrid, in the DFT code's", "k_mesh": [2, 2, 2], "eV": 0.013}, "mean_B_O_B_angles_degrees": {"in the plane": 144.2, "across the plane": 140.4}, "electronic_permittivity_r2scan": 4.22, "share_of_exact_exchange": 0.237, "orbitals_of_the_edges_r2scan": {"valence": {"O 2p": 0.722, "Ga 3d": 0.009, "Lu 5p": 0.006, "Lu 4f": 0.246, "Y 4d": 0.013}, "conduction": {"O 2s": 0.277, "O 2p": 0.113, "Ga 4s": 0.318, "Lu 6s": 0.044, "Y 4s": 0.011, "Y 5s": 0.196, "Y 4d": 0.034}}, "gap_eV": {"r²SCAN": 4.48, "HSE06": 5.671, "dielectric-dependent hybrid": 6.271, "that hybrid with spin–orbit coupling": 6.258}, "structure_before_relaxing_A": {"symbols": ["O", "O", "O", "O", "O", "O", "O", "O", "O", "O", "O", "O", "Ga", "Ga", "Ga", "Lu", "Y", "Y", "Y", "Y"], "cell": [[5.524, 0.0, 0.0], [0.0, 5.524, 0.0], [0.0, 0.0, 7.688699]], "positions": [[1.2429, 1.5191, -0.192201], [4.0049, 1.2429, 0.192201], [1.5191, 4.2811, -0.192201], [4.2811, 4.0049, 0.192201], [0.276224, 0.0, 1.922175], [2.485776, 2.762, 1.922175], [1.2429, 1.5191, 4.036551], [4.0049, 1.2429, 3.652149], [1.5191, 4.2811, 4.036551], [4.2811, 4.0049, 3.652149], [-0.276224, 0.0, 5.766524], [3.038224, 2.762, 5.766524], [0.0, 0.0, 0.0], [2.762, 2.762, 0.0], [0.0, 0.0, 3.84435], [2.762, 2.762, 3.84435], [2.762, 0.0, 1.922175], [0.0, 2.762, 1.922175], [2.762, 0.0, 5.766524], [0.0, 2.762, 5.766524]]}, "structure_after_relaxing_A": {"symbols": ["O", "O", "O", "O", "O", "O", "O", "O", "O", "O", "O", "O", "Ga", "Ga", "Ga", "Lu", "Y", "Y", "Y", "Y"], "cell": [[5.524, 0.0, 0.0], [0.0, 5.524, 0.0], [-0.063114, -0.129407, 7.696768]], "positions": [[1.038403, 1.526413, 7.247262], [3.869265, 1.097532, 0.451039], [1.59162, 4.297061, 7.245729], [4.422483, 3.86818, 0.449507], [0.645398, 0.209293, 1.876884], [2.115274, 2.983757, 1.799545], [0.925169, 1.585612, 4.305124], [3.881619, 0.936262, 3.352946], [1.579267, 4.458331, 4.343822], [4.535717, 3.808981, 3.391644], [4.815488, -0.3387, 5.819884], [3.345612, 2.410836, 5.897223], [-0.0, 0.0, -0.0], [2.762, 2.762, -0.0], [-0.031557, -0.064704, 3.848384], [2.730443, 2.697296, 3.848384], [2.84099, -0.336191, 1.832191], [-0.07821, 2.384094, 1.872406], [2.619896, 0.206784, 5.864577], [0.015096, 3.010498, 5.824362]]}}, {"material": "La₀.₅Y₀.₅ScO₃", "is_an_ordered_model_of_an_alloy": true, "strains_along_the_cell_vectors_in_the_plane_percent": [-2.28, -2.28], "principal_strains_in_the_plane_percent": [-2.28, -2.28], "strain_along_the_growth_percent": 2.45, "mean_bonds_A": {"Sc–O": 2.086}, "mean_B_O_B_angles_degrees": {"in the plane": 143.7, "across the plane": 145.1}, "electronic_permittivity_r2scan": 4.5, "share_of_exact_exchange": 0.222, "orbitals_of_the_edges_r2scan": {"valence": {"O 2p": 0.953, "La 5p": 0.012, "La 5d": 0.013, "Y 4d": 0.013}, "conduction": {"O 2p": 0.041, "Sc 3d": 0.682, "La 5d": 0.116, "La 4f": 0.143, "Y 4d": 0.017}}, "gap_eV": {"r²SCAN": 4.606, "HSE06": 5.904, "dielectric-dependent hybrid": 6.369, "that hybrid with spin–orbit coupling": 6.366}, "structure_before_relaxing_A": {"symbols": ["O", "O", "O", "O", "O", "O", "O", "O", "O", "O", "O", "O", "Sc", "Sc", "Sc", "Sc", "La", "Y", "La", "Y"], "cell": [[5.524, 0.0, 0.0], [0.0, 5.524, 0.0], [0.0, 0.0, 8.106505]], "positions": [[1.2429, 1.5191, -0.202651], [4.0049, 1.2429, 0.202651], [1.5191, 4.2811, -0.202651], [4.2811, 4.0049, 0.202651], [0.276216, 0.0, 2.026626], [2.485784, 2.762, 2.026626], [1.2429, 1.5191, 4.255904], [4.0049, 1.2429, 3.850601], [1.5191, 4.2811, 4.255904], [4.2811, 4.0049, 3.850601], [-0.276216, 0.0, 6.079879], [3.038216, 2.762, 6.079879], [0.0, 0.0, 0.0], [2.762, 2.762, 0.0], [0.0, 0.0, 4.053253], [2.762, 2.762, 4.053253], [2.762, 0.0, 2.026626], [0.0, 2.762, 2.026626], [2.762, 0.0, 6.079879], [0.0, 2.762, 6.079879]]}, "structure_after_relaxing_A": {"symbols": ["O", "O", "O", "O", "O", "O", "O", "O", "O", "O", "O", "O", "Sc", "Sc", "Sc", "Sc", "La", "Y", "La", "Y"], "cell": [[5.524, 0.0, 0.0], [0.0, 5.524, 0.0], [0.0, 0.0, 8.191244]], "positions": [[1.080465, 1.686307, 7.646331], [3.872689, 1.1142, 0.448988], [1.651311, 4.4098, 7.742255], [4.443535, 3.837693, 0.544913], [0.519172, 0.286099, 2.047811], [2.080439, 2.890393, 2.047811], [1.080465, 1.686307, 4.640535], [3.872689, 1.1142, 3.646633], [1.651311, 4.4098, 4.54461], [4.443535, 3.837693, 3.550709], [5.004828, -0.286099, 6.143433], [3.443561, 2.633607, 6.143433], [0.0, -0.0, -0.0], [2.762, 2.762, -0.0], [0.0, -0.0, 4.095622], [2.762, 2.762, 4.095622], [2.821153, -0.246519, 2.047811], [-0.108766, 2.486985, 2.047811], [2.702847, 0.246519, 6.143433], [0.108766, 3.037015, 6.143433]]}}], "superlattice": {"thicknesses_A": {"La₀.₅Y₀.₅ScO₃": 22.5, "YGa₀.₇₅Lu₀.₂₅O₃": 25.0}, "atoms_held": [1, 3, 6, 8, 11, 14, 17, 20, 23, 26, 29, 31, 34, 36, 39, 42, 45, 48, 51, 53, 56, 59, 63, 66, 70, 73, 76, 79, 82, 85, 89, 92, 95, 98, 102, 105, 108, 111, 115, 118], "structure_before_relaxing_A": {"symbols": ["O", "O", "O", "O", "O", "O", "O", "O", "O", "O", "O", "O", "O", "O", "O", "O", "O", "O", "O", "O", "O", "O", "O", "O", "O", "O", "O", "O", "O", "O", "O", "O", "O", "Sc", "Sc", "Sc", "Sc", "Sc", "Sc", "Sc", "Sc", "Sc", "Sc", "Sc", "La", "La", "La", "Y", "Y", "Y", "La", "La", "Y", "Y", "Y", "O", "O", "O", "O", "O", "O", "O", "O", "O", "O", "O", "O", "O", "O", "O", "O", "O", "O", "O", "O", "O", "O", "O", "O", "O", "O", "O", "O", "O", "O", "O", "O", "O", "O", "O", "O", "O", "O", "O", "Ga", "Ga", "Ga", "Ga", "Ga", "Ga", "Ga", "Ga", "Ga", "Ga", "Lu", "Lu", "Lu", "Y", "Y", "Y", "Y", "Y", "Y", "Y", "Y", "Y", "Y", "Y", "Y", "Y"], "cell": [[5.524, 0.0, 0.0], [0.0, 5.524, 0.0], [-0.20512, -0.420573, 47.540417]], "positions": [[0.875345, 1.265734, 46.995504], [1.080465, 1.686307, 7.646331], [1.080465, 1.686307, 15.837575], [3.872689, 1.1142, 8.640232], [3.872689, 1.1142, 16.831476], [1.44619, 3.989227, 47.091428], [1.651311, 4.4098, 7.742255], [1.651311, 4.4098, 15.933499], [4.443535, 3.837693, 8.736157], [4.443535, 3.837693, 16.927401], [0.519172, 0.286099, 2.047811], [0.519172, 0.286099, 10.239055], [0.519172, 0.286099, 18.430299], [2.080439, 2.890393, 2.047811], [2.080439, 2.890393, 10.239055], [2.080439, 2.890393, 18.430299], [1.080465, 1.686307, 4.640535], [1.080465, 1.686307, 12.831779], [1.080465, 1.686307, 21.023023], [3.872689, 1.1142, 3.646633], [3.872689, 1.1142, 11.837877], [3.872689, 1.1142, 20.029121], [1.651311, 4.4098, 4.54461], [1.651311, 4.4098, 12.735854], [1.651311, 4.4098, 20.927098], [4.443535, 3.837693, 3.550709], [4.443535, 3.837693, 11.741953], [4.443535, 3.837693, 19.933197], [5.004828, 5.237901, 6.143433], [5.004828, 5.237901, 14.334677], [3.443561, 2.633607, 6.143433], [3.443561, 2.633607, 14.334677], [3.443561, 2.633607, 22.525921], [0.0, 0.0, 0.0], [0.0, 0.0, 8.191244], [0.0, 0.0, 16.382488], [2.762, 2.762, 8.191244], [2.762, 2.762, 16.382488], [0.0, 0.0, 4.095622], [0.0, 0.0, 12.286866], [0.0, 0.0, 20.47811], [2.762, 2.762, 4.095622], [2.762, 2.762, 12.286866], [2.762, 2.762, 20.47811], [2.821153, 5.277481, 2.047811], [2.821153, 5.277481, 10.239055], [2.821153, 5.277481, 18.430299], [5.415234, 2.486985, 2.047811], [5.415234, 2.486985, 10.239055], [5.415234, 2.486985, 18.430299], [2.702847, 0.246519, 6.143433], [2.702847, 0.246519, 14.334677], [0.108766, 3.037015, 6.143433], [0.108766, 3.037015, 14.334677], [0.108766, 3.037015, 22.525921], [1.085739, 1.623468, 24.000607], [1.022625, 1.494061, 31.697375], [0.959511, 1.364654, 39.394143], [3.853487, 1.06518, 24.901152], [3.790373, 0.935773, 32.59792], [3.727259, 0.806366, 40.294688], [3.869265, 1.097532, 0.451039], [1.638956, 4.394116, 23.999074], [1.575842, 4.264709, 31.695842], [1.512728, 4.135302, 39.39261], [4.406705, 3.835828, 24.89962], [4.343591, 3.706421, 32.596388], [4.280477, 3.577014, 40.293156], [4.422483, 3.86818, 0.449507], [0.62962, 0.176941, 26.326997], [0.566506, 0.047534, 34.023765], [0.503392, -0.081873, 41.720533], [2.099496, 2.951405, 26.249658], [2.036382, 2.821998, 33.946426], [1.973268, 2.692591, 41.643194], [0.909391, 1.55326, 28.755237], [0.846277, 1.423853, 36.452005], [0.783163, 1.294446, 44.148773], [3.865841, 0.90391, 27.803059], [3.802727, 0.774503, 35.499827], [3.739613, 0.645096, 43.196595], [1.563489, 4.425979, 28.793935], [1.500375, 4.296572, 36.490703], [1.437261, 4.167165, 44.187471], [4.519939, 3.776629, 27.841757], [4.456825, 3.647222, 35.538525], [4.393711, 3.517815, 43.235293], [4.862824, 5.282355, 22.573229], [4.79971, 5.152948, 30.269997], [4.736596, 5.023541, 37.966765], [4.673482, 4.894134, 45.663533], [3.329834, 2.378484, 30.347336], [3.26672, 2.249077, 38.044104], [3.203606, 2.11967, 45.740872], [-0.015778, -0.032352, 24.450113], [-0.078892, -0.161759, 32.146881], [-0.142006, -0.291166, 39.843649], [2.746222, 2.729648, 24.450113], [2.683108, 2.600241, 32.146881], [2.619994, 2.470834, 39.843649], [2.762, 2.762, -0.0], [-0.047335, -0.097056, 28.298497], [-0.110449, -0.226463, 35.995265], [-0.173563, -0.35587, 43.692033], [2.714665, 2.664944, 28.298497], [2.651551, 2.535537, 35.995265], [2.588437, 2.40613, 43.692033], [2.825212, 5.155457, 26.282304], [2.762098, 5.02605, 33.979072], [2.698984, 4.896643, 41.67584], [-0.093988, 2.351742, 26.322519], [5.366898, 2.222335, 34.019287], [5.303784, 2.092928, 41.716055], [2.667232, 0.303839, 22.617922], [2.604118, 0.174432, 30.31469], [2.541004, 0.045025, 38.011458], [2.47789, -0.084382, 45.708226], [-0.000682, 2.978146, 30.274475], [-0.063796, 2.848739, 37.971243], [-0.12691, 2.719332, 45.668011]]}, "structure_after_relaxing_A": {"symbols": ["O", "O", "O", "O", "O", "O", "O", "O", "O", "O", "O", "O", "O", "O", "O", "O", "O", "O", "O", "O", "O", "O", "O", "O", "O", "O", "O", "O", "O", "O", "O", "O", "O", "Sc", "Sc", "Sc", "Sc", "Sc", "Sc", "Sc", "Sc", "Sc", "Sc", "Sc", "La", "La", "La", "Y", "Y", "Y", "La", "La", "Y", "Y", "Y", "O", "O", "O", "O", "O", "O", "O", "O", "O", "O", "O", "O", "O", "O", "O", "O", "O", "O", "O", "O", "O", "O", "O", "O", "O", "O", "O", "O", "O", "O", "O", "O", "O", "O", "O", "O", "O", "O", "O", "Ga", "Ga", "Ga", "Ga", "Ga", "Ga", "Ga", "Ga", "Ga", "Ga", "Lu", "Lu", "Lu", "Y", "Y", "Y", "Y", "Y", "Y", "Y", "Y", "Y", "Y", "Y", "Y", "Y"], "cell": [[5.524, 0.0, 0.0], [0.0, 5.524, 0.0], [-0.20512, -0.420573, 47.540417]], "positions": [[0.983729, 1.269557, 47.116632], [1.080465, 1.686307, 7.646331], [1.080703, 1.688237, 15.847454], [3.872689, 1.1142, 8.640232], [3.873636, 1.125226, 16.856017], [1.498055, 3.98881, 47.16065], [1.651311, 4.4098, 7.742255], [1.643608, 4.40886, 15.933505], [4.443535, 3.837693, 8.736157], [4.432339, 3.851092, 16.959165], [0.4879, 0.28584, 2.076257], [0.519172, 0.286099, 10.239055], [0.525082, 0.289754, 18.456403], [2.096518, 2.897118, 2.020931], [2.080439, 2.890393, 10.239055], [2.077265, 2.912985, 18.465679], [1.063654, 1.698723, 4.631071], [1.080465, 1.686307, 12.831779], [1.11292, 1.682353, 21.074026], [3.843772, 1.103881, 3.676956], [3.872689, 1.1142, 11.837877], [3.888357, 1.134377, 20.055503], [1.640884, 4.413652, 4.537329], [1.651311, 4.4098, 12.735854], [1.722728, 4.484971, 21.012873], [4.435642, 3.837074, 3.559059], [4.443535, 3.837693, 11.741953], [4.492245, 3.822915, 20.000657], [4.999764, 5.239599, 6.151139], [5.004828, 5.237901, 14.334677], [3.435632, 2.638406, 6.143083], [3.443561, 2.633607, 14.334677], [3.406457, 2.51687, 22.537967], [-0.016821, 0.043294, 0.050413], [0.0, 0.0, 8.191244], [0.000586, 0.002983, 16.400039], [2.762, 2.762, 8.191244], [2.758086, 2.7705, 16.399533], [-0.018495, 0.00512, 4.10877], [-0.0, 0.0, 12.286866], [0.012294, 0.015211, 20.52842], [2.757893, 2.766404, 4.095995], [2.762, 2.762, 12.286866], [2.757583, 2.785142, 20.518318], [2.796075, 5.286014, 2.046412], [2.821153, 5.277481, 10.239055], [2.829649, 5.296083, 18.47355], [5.410142, 2.500898, 2.058158], [5.415234, 2.486985, 10.239055], [5.407729, 2.489312, 18.4543], [2.696447, 0.249262, 6.138255], [2.702847, 0.246519, 14.334677], [0.102846, 3.038861, 6.147026], [0.108766, 3.037015, 14.334677], [0.083752, 3.052697, 22.540391], [1.108119, 1.610689, 23.961061], [1.022625, 1.494061, 31.697375], [0.962698, 1.3634, 39.398185], [3.873386, 1.061735, 24.82934], [3.790373, 0.935773, 32.59792], [3.734445, 0.802111, 40.289606], [3.872758, 1.203511, 0.516516], [1.658519, 4.388217, 23.935312], [1.575842, 4.264709, 31.695842], [1.51649, 4.133278, 39.394348], [4.42666, 3.817113, 24.851535], [4.343591, 3.706421, 32.596388], [4.288762, 3.572129, 40.283334], [4.407455, 3.845824, 0.544149], [0.644425, 0.164473, 26.28434], [0.566506, 0.047534, 34.023765], [0.517884, -0.08671, 41.727136], [2.119867, 2.947353, 26.202115], [2.036382, 2.821998, 33.946426], [1.98165, 2.691103, 41.652364], [0.91754, 1.544896, 28.733392], [0.846277, 1.423853, 36.452005], [0.816124, 1.264706, 44.183918], [3.881905, 0.904665, 27.750407], [3.802727, 0.774503, 35.499827], [3.755174, 0.648548, 43.183497], [1.562384, 4.414525, 28.785535], [1.500375, 4.296572, 36.490703], [1.426805, 4.142222, 44.23271], [4.527884, 3.775448, 27.804449], [4.456825, 3.647222, 35.538525], [4.401753, 3.511808, 43.201245], [4.887416, 5.25312, 22.534351], [4.797931, 5.149009, 30.257755], [4.736596, 5.023541, 37.966765], [4.650433, 4.874383, 45.623546], [3.328502, 2.375648, 30.330975], [3.26672, 2.249077, 38.044104], [3.251907, 2.121118, 45.756285], [0.004806, -0.058231, 24.408508], [-0.078892, -0.161759, 32.146881], [-0.134805, -0.296274, 39.844263], [2.76864, 2.731264, 24.375806], [2.683108, 2.600241, 32.146881], [2.623464, 2.468036, 39.847528], [2.776929, 2.789717, 0.08441], [-0.040723, -0.103915, 28.272596], [-0.110449, -0.226463, 35.995265], [-0.174824, -0.370769, 43.692959], [2.723223, 2.662005, 28.265631], [2.651551, 2.535537, 35.995265], [2.613615, 2.408106, 43.71094], [2.844401, 5.152826, 26.223609], [2.762098, 5.02605, 33.979072], [2.714532, 4.893417, 41.671725], [-0.079909, 2.340512, 26.284873], [5.366898, 2.222335, 34.019287], [5.313379, 2.087601, 41.703658], [2.67972, 0.319012, 22.534348], [2.601019, 0.170494, 30.306381], [2.541004, 0.045025, 38.011458], [2.475458, -0.068358, 45.719328], [0.005681, 2.974763, 30.260832], [-0.063796, 2.848739, 37.971243], [-0.095961, 2.697094, 45.670574]]}}, "run_times": ["r²SCAN relaxation of a strained layer in the DFT code, 4 runs (20 atoms): 33 to 100 s each on 16 vCPUs (AMD EPYC, Intel Xeon).", "r²SCAN bands and permittivity of a strained layer in the DFT code, 2 runs (20 atoms): 143 to 172 s each on 16 vCPUs (Intel Xeon).", "r²SCAN, HSE06, dielectric-dependent hybrid and spin–orbit levels of a strained layer in the DFT code, 2 runs (20 atoms): 190 to 245 s each on 16 vCPUs (AMD EPYC, Intel Xeon).", "r²SCAN relaxation of the superlattice (120 atoms): 275 s on 16 vCPUs (Intel Xeon).", "r²SCAN levels of a strained layer in the DFT code, without and with spin–orbit coupling (20 atoms): 7 s on 32 vCPUs (AMD EPYC).", "dielectric-dependent hybrid levels of a strained layer in the DFT code, without and with spin–orbit coupling (20 atoms): 82 s on 32 vCPUs (AMD EPYC)."]}